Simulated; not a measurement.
{"formula": "AgCu2HS2O10", "space_group": "C2/m", "property": "effective masses", "method": {"name": "r²SCAN without spin–orbit coupling or phonons, as the bare bands' conductivity masses, averaged over each edge's carriers at 300 K", "program": "The DFT code and BoltzTraP2 26.3.1"}, "notes": ["A carrier's mass is the harmonic mean over directions.", "The distance to the next band is the least at one k-point, among the states within 0.1 eV of the edge.", "Values are capped at 50 mₑ. A heavier mass is only rough, and the interpolation's noise can make it far too light.", "Coordinates of k are in the reciprocal axes of the conventional cell.", "The remaining notes are on the crystal's structure and ground state.", "r²SCAN binds monovalent Cu in oxides too weakly against divalent Cu and the metal, by about 0.1 eV for each Cu atom in our test against measurement. So it makes Cu₂O unstable against CuO and Cu, though the real one is stable."], "caution": "Some of these results are doubtful; see the notes after them.", "structure": {"cell": {"a": 8.576, "b": 5.928, "c": 7.974, "beta": 118.81}, "sites": [["Ag", "2a", 0, 0, 0], ["Cu", "4f", 0.25, 0.25, 0.5], ["H", "2c", 0, 0, 0.5], ["S", "4i", 0.4261, 0, 0.2118], ["O", "4i", 0.1553, 0, 0.5482], ["O", "4i", 0.3056, 0, 1.0083], ["O", "4i", 0.3344, 0, 0.3261], ["O", "8j", 0.0429, 0.2914, 0.2597]], "relaxed_in": "r²SCAN", "starting_structure": "a calculated one from the Materials Project"}, "values": {"electron_mass_mₑ": 6.3, "electron_masses_by_direction_mₑ": {"at 2° from a": 3.4, "along b": 6.2, "at 2° from the normal to the ab plane": "over 50"}, "electron_density_of_states_mass_mₑ": 13, "effective_density_of_conduction_states_at_300_K_per_cm3": 1.2e+21, "conduction_bottom_at": "near k = (0, 0.16, 0)", "distance_to_the_next_conduction_band_eV": 0.39, "hole_mass_mₑ": 4.1, "hole_masses_by_direction_mₑ": {"along b": 3.2, "at 12° from c": 3.3, "at 12° from the normal to the bc plane": 8.3}, "hole_density_of_states_mass_mₑ": 4.4, "effective_density_of_valence_states_at_300_K_per_cm3": 2.4e+20, "valence_top_at": "zone-boundary point k = (1, 0, −0.5)", "distance_to_the_next_valence_band_eV": 0.0}, "ground_state": {"method": "r²SCAN", "program": "dft", "energy_above_hull_meV_per_atom": 72, "magnetic_order": "none"}, "notes_on_the_results": {"notes": ["Electrons, whose edge lies at a point near k = (0, 0.16, 0): 3.35 mₑ at 2° from a, 6.20 along b and 79 at 2° from the normal to the ab plane, with a harmonic mean of 6.34. Their density-of-states mass, with all bands and valleys, is 12.9 mₑ. At the edge's own wavevector, the next band lies 0.80 eV higher. Among the states within 0.1 eV of the edge, that vertical distance falls to about 0.39 eV.", "HSE06 puts the conduction bottom at Γ, so the electrons' masses may differ from these.", "HSE06 puts the valence top at zone-boundary point k = (1, 0, 0), so the holes' masses may differ from these.", "The gap of these bands, 0.54 eV, is well under HSE06's with spin–orbit coupling, 1.42, but HSE06 can overstate the gaps of such compounds, so either may be the nearer.", "The remaining notes are on the crystal's structure and ground state.", "At its size, the gap in r²SCAN is typically 20 to 40% too narrow, by our tests, and can be under half the real one."], "on_the_method": {"known_error": "We have no test on bands as narrow as its electrons' and holes', whose masses depend strongly on the functional, and whose real carriers often hop as small polarons."}}, "run_times": {"this_property": ["r²SCAN single point with band energies, 5 runs (16 atoms, 144 k-points): from 5 s (bands at 97 k-points) to 30 s (bands at 320 k-points) on 16 vCPUs, summing to 98 s.", "r²SCAN single point with band energies (16 atoms, 144 k-points, bands at 1 k-point): 18 s on 4 vCPUs (Intel Xeon).", "BoltzTraP2, band interpolation and Boltzmann transport (16 atoms, 6 bands, 451 irreducible k-points): 7 s on 4 vCPUs (Intel Xeon).", "Together these used 28 vCPU-minutes."]}}